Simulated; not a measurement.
{"formula": "Y5ZnBi2", "space_group": "Pnma", "property": "orbital make-up of the electronic states", "method": {"name": "r²SCAN+rVV10, with Löwdin's projections of the states", "program": "our DFT code", "known_error": "In our tests on 61 crystals, our DFT code and VASP agreed within 0.05 eV on a centre and 1 point on a share nine times in ten, but another choice of orbitals often changes a share by 10 to 60% of itself, and typically moves a centre by 0.1 eV, or by 0.3 for an early metal's d and 0.7 for a metal's p."}, "notes": ["Our DFT code projects the states on free atoms' orbitals, made orthogonal by Löwdin's method, and our own script averages over energy, so counts and shares are approximate.", "A shell's centre is the mean energy of the middle 80% of its filled states, over all its element's atoms, and its marks are the means around their 10% and 90% points. Its count includes its share of the bonds, so a formally empty shell has one too.", "In our tests against measurement (in arXiv:1505.05245 and arXiv:2007.11150), r²SCAN put the d states of Zn and Cd 1.6 to 3.2 eV too high.", "Energies are from the Fermi level, and states are counted down to −17 eV. A shell may have gaps between its marks, so its centre is a mean and needn't be a level. Weight in a distant band can pull a mark far out, and the centre too.", "Densities of states are of both spins, and are converged to about 5%, except beside narrow peaks and in dips. Those at the Fermi level are averaged over about 0.1 eV, so beside a steep edge they take in its tail.", "The rest of the states lies in shells that aren't named, such as most elements' outer s, or in no orbital, as between the atoms. Most metals' empty p shells aren't projected on, so their neighbours' counts and shares take in part of that weight.", "The d shell of Y is wide enough to take in part of the neighbours' states, so its weight in the filled states and at the Fermi level can be too high.", "These states are calculated without spin–orbit coupling, which would split Bi 6p.", "The remaining notes are on the crystal's structure and ground state.", "r²SCAN+rVV10 can give a metal moments that are too large, or that the real one lacks, and can choose the wrong order."], "values": {"filled_shells": {"Y 4d": {"electrons_per_atom": 2.1, "centre_eV": -1.61, "lower_mark_eV": -5.2, "upper_mark_eV": -0.2}, "Zn 3d": {"electrons_per_atom": 9.9, "centre_eV": -7.0, "lower_mark_eV": -7.1, "upper_mark_eV": -7.0}, "Bi 6s": {"electrons_per_atom": 1.6, "centre_eV": -11.39, "lower_mark_eV": -11.7, "upper_mark_eV": -10.7}, "Bi 6p": {"electrons_per_atom": 3.8, "centre_eV": -3.0, "lower_mark_eV": -4.2, "upper_mark_eV": -1.8}}, "states_at_the_fermi_level_per_eV_per_atom": 0.42, "mean_states_per_eV_per_atom_in_ranges_from_the_fermi_level": {"−1.5 to 0 eV": 0.72, "−0.3 to 0 eV": 0.79, "0 to 0.3 eV": 0.63, "0 to 1.5 eV": 0.75}, "shares_at_the_fermi_level_percent": {"Y 4d": 80, "Bi 6p": 3, "the rest": 16}, "states_at_the_fermi_level_per_eV_per_atom_of_its_element": {"Y 4d": 0.55, "Zn 3d": 0.01, "Bi 6s": 0.004, "Bi 6p": 0.045}}, "structure": {"cell": {"a": 12.114, "b": 9.205, "c": 8.085}, "sites": [["Y", "4c", 0.0004, 0.25, 0.0382], ["Y", "4c", 0.2129, 0.25, 0.3346], ["Y", "4c", 0.2989, 0.25, 0.8605], ["Y", "8d", 0.0652, 0.0482, 0.6814], ["Zn", "4c", 0.4786, 0.25, 0.0923], ["Bi", "8d", 0.1735, 0.5072, 0.0659]], "relaxed_in": "r²SCAN+rVV10", "starting_structure": "a guess, made by putting other elements into another crystal's structure, and relaxing or resizing it with learned potentials"}, "ground_state": {"method": "r²SCAN+rVV10", "program": "our DFT code", "energy_above_hull_meV_per_atom": 0, "magnetic_order": "ferromagnetic", "kind_of_order_is_decided_in_this_method": false}, "notes_on_the_results": {"notes": ["Within 1.5 eV of the Fermi level the density of states, per eV and atom and averaged over about 0.1 eV, is highest (1.07) at +0.40 eV. Within 1.5 eV of the Fermi level it is lowest (0.42) at the lower end of that range."]}, "run_times": {"this_property": ["Our DFT code, r²SCAN+rVV10 single point with density of states (32 atoms, 60 k-points, 336-point k-mesh for the density of states, spin-polarised): 7.9 min on 16 vCPUs (Intel Xeon)."]}}